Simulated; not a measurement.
{"formula": "In2SbAs", "space_group": "P-4m2", "property": "dilute substitutional solute", "of": {"solute": "Sc"}, "method": {"name": "r²SCAN+rVV10 supercell, relaxed in a fixed cell and corrected for its strain", "program": "dft", "known_error": "In pure non-magnetic metals, plain r²SCAN missed 22 measured heats of solution by 0.13 eV on average and up to 0.5, 32 changes of volume by 0.6 Å³ and up to 3.8, with transition metals' the worst, and 18 bindings with a vacancy by 0.07 eV and up to 0.2, and all three heats at saturation were 0.3 to 0.7 eV too high; no compound was checked."}, "notes": ["One atom of Sc took the place of one of In or Sb or As in a supercell of 48 atoms that repeats every 11.8 Å, and the atoms were relaxed in the fixed cell. Each of three unlike sites was calculated.", "No site between the atoms was calculated. Each relaxation kept its starting symmetry, so a lower form with less would have been missed. Zero-point motion and the entropy of vibrations are left out.", "The values leave out spin–orbit coupling."], "caution": "Some of these results are doubtful; see the notes after them.", "values": {"replaces": "In", "heat_of_solution_from_its_element_eV": -1.38, "chemical_potential_of_the_replaced_atom_for_that_heat_from_its_element_eV": -0.4, "heat_of_solution_at_saturation_eV": 1.53, "change_of_volume_Å3_per_solute_atom": -0.3}, "structure": {"cell": {"a": 4.456, "c": 6.309}, "sites": [["In", "2g", 0, 0.5, 0.2669], ["Sb", "1a", 0, 0, 0], ["As", "1c", 0.5, 0.5, 0.5]], "relaxed_in": "r²SCAN+rVV10", "starting_structure": "an ordered model of a disordered alloy, made by putting other elements into a structure from the Materials Project or the Crystallography Open Database and relaxing it with the learned potential PET-OMat"}, "ground_state": {"method": "r²SCAN+rVV10", "program": "dft", "energy_above_hull_meV_per_atom": 23, "magnetic_order": "none"}, "notes_on_the_results": {"notes": ["Its heat of solution on In is −1.38 eV, counted from hcp Sc (space group P6_3/mmc, ferromagnetic in r²SCAN+rVV10, unlike the real metal; the moments lower it by about 40 meV per atom), so dissolving it gives off heat. That is for the growth of the host that favours the solute most, with a chemical potential, counted from the element at 0 K, of −0.40 eV for In, in equilibrium with elemental Sb and solid InAs from the Materials Project. It would be 0.54 eV on Sb and 0.56 eV on As, in the growth that favours each. So those differences aren't site preferences. In a growth in which the host is poorest in In, the Sc prefers the site of In to that of Sb by 2.31 eV. In a growth in which the host is poorest in Sb, the Sc prefers the site of In to that of Sb by 1.51 eV. In a growth in which the host is poorest in As, the Sc prefers the site of In to that of Sb by 1.51 eV. At saturation the heat on In is 1.53 eV, with chemical potentials, counted from the elements at 0 K, of −2.50 eV for Sc and 0.00 eV for In, in equilibrium with solid InSb from the Materials Project and solid ScAs from the Materials Project. The higher that is, the less dissolves. The host lies 23 meV per atom above its competing phases, which set the chemical potentials. Its own atoms' are on average that much higher, and one element's may be several times that, which would shift the heats.", "Relaxing moves the nearest atoms: 2 As by 0.06 Å outwards on average; 2 Sb by 0.08 Å inwards on average. By the cell's stress and the host's bulk modulus, each atom of Sc would shrink the crystal by 0.3 Å³, or 1% of a mean atom's volume. The Sc has next to no moment.", "Only the neutral solute was calculated. The host's bands only touch or overlap slightly, so the real crystal may have a gap, and a charged solute may then cost less.", "The remaining notes are on the crystal's structure and ground state.", "Another structure of this formula, one from Alexandria in space group I-42d, lies 13 meV per atom below the crystal.", "The ground state's bands, in r²SCAN+rVV10, touch or overlap only slightly, and that functional can close a real gap."]}, "run_times": {"this_property": ["Choice of a supercell: 4 s on 16 vCPUs (Intel Xeon).", "r²SCAN+rVV10 single point, 9 runs: from 15 s (4 atoms, 1,344 k-points) to 5.0 min (48 atoms, 112 k-points) on 16 vCPUs (AMD EPYC), summing to 20 min.", "r²SCAN+rVV10 relaxation in a fixed cell, 6 runs (48 atoms, 12 k-points): from 58 s (5 steps) to 4.4 min (25 steps) on 16 vCPUs (AMD EPYC), summing to 13 min.", "Together these used 8.7 vCPU-hours.", "Its runs, timed or not, include those on the perfect crystal, but not any shared ones behind its elements' energies and its competing phases."]}}